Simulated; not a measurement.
{"formula": "SrSn2Te3", "space_group": "Immm", "property": "band gap", "method": {"name": "HSE06, without phonons or spin–orbit coupling, but for the values that name the coupling", "program": "dft"}, "notes": ["HSE06's band edges were sought on its k-mesh, at points where the ground state's bands lie at or near their edges, and where its own levels pointed to a narrower gap. So a place that symmetry doesn't fix is usually taken from those bands, and is only rough.", "The change that spin–orbit coupling makes to the gap is from HSE06 made self-consistent with it.", "In our tests on 16 gaps under 4 eV, HSE06 with the coupling was 0.2 eV narrower than measured on average, and it can be 1 eV narrower in an ionic crystal.", "Coordinates of k are in the reciprocal axes of the conventional cell."], "values": {"band_gap_eV": 0.98, "gap_type": "indirect", "valence_top_at": "near k = (0, 0.58, 0)", "conduction_bottom_at": "zone-boundary point k = (0.5, 0.5, 0)", "least_direct_gap_eV": 1.05, "least_direct_gap_at": "near k = (0, 0.58, 0)", "band_gap_with_spin_orbit_eV": 0.86, "gap_type_with_spin_orbit": "direct, or nearly so", "least_direct_gap_with_spin_orbit_eV": 0.86}, "structure": {"cell": {"a": 4.565, "b": 6.447, "c": 13.784}, "sites": [["Sr", "2a", 0, 0, 0], ["Sn", "4i", 0, 0, 0.3347], ["Te", "2d", 0.5, 0, 0.5], ["Te", "4j", 0.5, 0, 0.1741]], "relaxed_in": "r²SCAN+rVV10", "starting_structure": "a calculated one from the Alexandria database"}, "ground_state": {"method": "r²SCAN+rVV10", "program": "dft", "energy_above_hull_meV_per_atom": 41, "band_gap_eV": 0.77, "band_gap_with_spin_orbit_eV": 0.67, "magnetic_order": "none"}, "notes_on_the_results": {"on_the_method": {"known_error": "In our tests on 27 semiconductors to which it gave under 1 eV, HSE06 missed the measured gap by 0.2 eV on average."}}, "run_times": {"this_property": ["HSE06 single point with band energies, 2 runs (6 atoms): 17 s (32 k-points, bands at 1 k-point) and 26 s (72 k-points, bands at 5 k-points) on 16 vCPUs (AMD EPYC).", "HSE06+SOC single point with band energies (6 atoms, 32 k-points, bands at 1 k-point): 89 s on 16 vCPUs (AMD EPYC).", "Together these used 35 vCPU-minutes."]}}